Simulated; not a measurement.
{"formula": "RbAgHCl3", "space_group": "C2/m", "property": "Bader charges", "method": {"name": "r²SCAN+rVV10, with Bader's analysis of the density", "program": "our DFT code", "known_error": "In our tests on over 100 crystals, our DFT code's and VASP's mean charges of an element differed by 0.01 e in the median, and by about 0.3 e at most, in perchlorates, where our DFT code's match a calculation with all the electrons."}, "notes": ["Sites are numbered by element in the order of the structure's list, and are given only where an element's atoms differ by 0.05 e or more.", "A Bader charge is not an oxidation state: in a salt it's usually smaller, and in an alloy it also counts how the atoms share the space.", "Our own script averages the atoms' charges, and gives any maximum of the density on a bond between two like atoms of a non-metal or metalloid to those atoms.", "The remaining notes are on the crystal's structure and ground state.", "r²SCAN+rVV10 puts Cu's and Ag's filled d levels too high, so such a compound's gap is typically 1 to 2 eV too narrow, and can close."], "values": {"mean_charges_e": {"Rb": 0.87, "Ag": 0.47, "H": 0.39, "Cl": -0.58}, "charges_of_unlike_sites_e": {"Cl1": -0.44, "Cl2": -0.65}, "mean_basin_volumes_Å3": {"Rb": 28.1, "Ag": 25.0, "H": 3.4, "Cl": 32.0}}, "structure": {"cell": {"a": 11.515, "b": 7.235, "c": 7.954, "beta": 112.67}, "sites": [["Rb", "4i", 0.1975, 0, 0.673], ["Ag", "4g", 0, 0.2126, 0], ["H", "4i", 0.3993, 0, 0.2289], ["Cl", "4i", 0.2762, 0, 0.1449], ["Cl", "8j", 0.0538, 0.2509, 0.3131]], "relaxed_in": "r²SCAN+rVV10", "starting_structure": "a calculated one from the Alexandria database"}, "ground_state": {"method": "r²SCAN+rVV10", "program": "our DFT code", "energy_above_hull_meV_per_atom": 89, "magnetic_order": "none"}, "run_times": {"this_property": ["Our DFT code, r²SCAN+rVV10 single point with Bader charges (12 atoms, 144 k-points): 16 s on 16 vCPUs (Intel Xeon)."]}}